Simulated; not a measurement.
{"fragment": "TaCp(CO)", "formula": "TaC6H5O", "abbreviations": {"Cp": "cyclopentadienyl, C5H5"}, "face": "TaSi₂(10-12)", "about": "Part of a network of reactions for the thermal atomic layer deposition of TaSi2 on itself. The slab was cut from the crystal at rev-vdW-DF2's lattice (a = 4.800, c = 6.586 Å), and is 7.6 Å thick, with its lowest 52% of atoms held and Si outermost. In rev-vdW-DF2 it had the lowest surface energy of 24 endings of 6 low-index faces that aren't polar, each in its smallest cell, at chemical potentials midway between those of the film's equilibria with its two neighbouring solids. In rev-vdW-DF2's tests of this slab with Cl, CO and an adatom, a finer k-mesh than the energies' moved an energy of adsorption by up to 0.009 eV (0.6%), a wider cell (where the site was the same) by 0.01 eV (0.7%), and more held layers by 0.06 eV (3.8%), where the percentages are of those energies' mean size.", "method": "Plane-wave PAW DFT. rev-vdW-DF2 made the structures and vibrations, from starts that learned potentials proposed, and r²SCAN+rVV10, optB88-vdW and RPBE are single points on those structures. optB88-vdW is close kin to rev-vdW-DF2, so their agreement shows little, and RPBE has no dispersion, so it binds large fragments too weakly. A star marks what is adsorbed. Each fragment is alone in its cell on a clean face, where a film that grows is crowded and rough. Energies are electronic, with no zero-point energy unless they say so. The slab is Ta27Si60, with its lowest 45 atoms held, in a cell of 1.53 nm² by 25 Å, with a dipole correction. Its k-mesh is 2×2 shifted for structures and 3×3 shifted for energies, which are extrapolated from a Gaussian smearing of 0.2 eV. Each energy had a search for lower electronic states. rev-vdW-DF2's also tested for a magnet, and the other methods have spin only where it found one. Free molecules and solids were relaxed in rev-vdW-DF2 too, in cells and meshes of their own, and each method has one cutoff for them and the slab. Atoms count as bonded within 1.22 times the sum of their covalent radii plus 0.1 Å, and hollows of different stacking aren't told apart. Wavenumbers are with the slab held still, so by the reduced mass the stretch of a bond to one of its atoms is too low, by up to about half where that atom is much the lighter.", "search": "The learned potential PET-MAD relaxed 112 starts, which were made by docking it at random sites. It then tried 96 changes to the lowest. Another learned potential relaxed 144 more starts. DFT relaxed 6 of the proposed structures. Its state came from none of those searches' starts, but from a second search or a saddle's descent.", "known_errors": ["Against 9 binding energies of H, O and small molecules on Ru, Rh and Ir, derived from measurements, the mean absolute error was 0.33 eV (29% of the mean size) in rev-vdW-DF2, 0.49 (43%) in r²SCAN+rVV10, 0.33 (29%) in optB88-vdW and 0.29 (25%) in RPBE. In rev-vdW-DF2, all of them were too strong. RPBE's error is mostly that of NH₃ and two alkanes, which it binds too weakly or not at all. In rev-vdW-DF2, 7 differences between them of over 0.2 eV (0.61 on average) were 25% off, and 100% had the right sign. So rev-vdW-DF2 missed our pass mark (0.2 eV and 25%, with differences under 50% off and 85% right in sign). Trends between faces are barely tested. No measured case had a halogen, a precursor or a large ligand, or was on Mo or a compound.", "In all 26 whole reactions that were checked against tabulated enthalpies (of metal halides, carbonyls and RuO₄), all four methods put the way from the gaseous precursor to the film too far uphill, by a mean 1.6 to 1.9 eV a molecule (47% to 57% of the mean size). Their spread doesn't show this error, and how it's shared among the steps is unknown.", "A random 75 early fragments were searched again, about three times as hard and from another seed. In rev-vdW-DF2 that found a state over 0.1 eV lower (3% of a mean formation energy) in 6 of them, by at most 0.8 eV. The larger ones among them had had about 50 to 65 starts on PET-MAD, where later ones have 112."], "first_starts_that_became_something_else_on_PET-MAD": {"TaOCpC*": 1, "TaH(cyclo[CCCHCHCH])(CO)* + H*": 1, "TaH(cyclo[CCHCHCHCH])(CO)*": 1, "Ta([CH]1[CH][CH]2[CH][CH]12)(CO)*": 1}, "formation_energy_eV": {"reaction": "Ta(solid) + 6 CH4(g) + H2O(g) → TaCp(CO)* + 10.5 H2(g)", "rev-vdW-DF2": 5.01, "r²SCAN+rVV10": 5.73, "optB88-vdW": 4.88, "RPBE": 7.17, "range": "2.29 eV, 40% of their mean size (0.85 eV without RPBE)", "signs": "agree"}, "in_rev-vdW-DF2": {"bonded": "Ta to 3 Si and 2 Ta; C to 1 Si and 2 Ta; O to 1 Ta", "bonds_to_the_slab_Å": {"Ta1–Si(s)": [2.47, 2.55, 3.09], "Ta1–Ta(s)": [3.11, 3.13], "C12–Si(s)": [1.9], "C12–Ta(s)": [2.17, 2.38], "O13–Ta(s)": [2.13]}, "own_bonds_Å": {"Ta1–C2": 2.39, "Ta1–C4": 2.4, "C2–C4": 1.42, "Ta1–C6": 2.42, "C4–C6": 1.42, "Ta1–C8": 2.42, "C6–C8": 1.42, "Ta1–C10": 2.41, "C2–C10": 1.43, "C8–C10": 1.43, "Ta1–C12": 2.3, "Ta1–O13": 2.12, "C12–O13": 1.39}, "bader_charge_e": -0.8, "bader_charges_e": {"Ta1": 1.48, "C2": -0.16, "C4": -0.13, "C6": -0.14, "C8": -0.15, "C10": -0.15, "C12": -0.86, "O13": -1.08}, "work_function_eV": {"clean": 4.94, "with_it": 4.3}, "d_band_centre_of_the_bonded_atoms_when_clean_eV": 0.59, "largest_move_of_a_slab_atom_Å": 0.97, "wavenumbers_cm-1": "60 63 80 112 132 143 304 306 314 321 356 404 431 584 593 594 803 807 821 826 829 888 899 995 1000 1038 1045 1055 1110 1244 1345 1355 1413 1415 3126 3132 3140 3147 3158", "poses_and_their_eV_above_it_on_the_structures_mesh": [["Ta to 3 Si and 2 Ta; C to 1 Si and 2 Ta; O to 1 Ta", 0.0], ["Ta to 3 Si and 3 Ta; C to 1 Si and 2 Ta; O to 1 Si", 0.02], ["Ta to 5 Si and 2 Ta; C to 1 Si and 2 Ta; O to 2 Ta", 0.33], ["Ta to 3 Si and 2 Ta; C to 2 Si and 1 Ta; O to 1 Si", 0.41], ["Ta to 3 Si and 1 Ta; C to 2 Ta; O to 1 Ta", 0.42], ["Ta to 2 Si and 2 Ta; C to 2 Si and 1 Ta; O to 1 Si", 0.43]], "structure_Å": "Ta1 0.00 0.00 0.74; C2 -1.30 0.01 2.75; H3 -2.24 -0.53 2.77; C4 -0.02 -0.51 3.09; H5 0.19 -1.54 3.37; C6 0.95 0.52 2.91; H7 2.02 0.43 3.09; C8 0.26 1.68 2.46; H9 0.72 2.64 2.24; C10 -1.13 1.38 2.36; H11 -1.92 2.07 2.10; C12 -0.90 -2.01 0.06; O13 0.31 -2.09 0.75; Si(s) 0.51 0.16 -2.31; Ta(s) -1.91 -0.95 -1.55; Ta(s) 1.10 -2.14 -1.23; Si(s) -1.21 1.67 -0.76; Si(s) 2.24 0.46 -0.20; Si(s) -2.22 -3.36 -0.06"}, "notes_on_the_results": {"doubts": ["It moves an atom of the slab by 0.97 Å, so it doesn't simply lie on the face as that was cut."]}, "run_times": ["a search for a fragment's poses with the learned potential PET-MAD (100 atoms): 949 s on 16 vCPUs (Intel Xeon).", "relaxations with a learned potential, and not DFT (100 atoms): 29 s on one shared H100.", "rev-vdW-DF2 relaxation of a slab, 7 runs (87 to 100 atoms): 36 to 824 s each on 16 vCPUs (AMD EPYC, Intel Xeon).", "rev-vdW-DF2 single point on a slab, with a search for lower electronic states, 4 runs (87 to 100 atoms): 24 to 1,367 s each on 16 vCPUs (AMD EPYC, Intel Xeon).", "r²SCAN+rVV10 single point on a slab, with a search for lower electronic states, 2 runs (87 to 100 atoms): 135 to 194 s each on 16 vCPUs (AMD EPYC).", "optB88-vdW single point on a slab, with a search for lower electronic states, 2 runs (87 to 100 atoms): 43 to 69 s each on 16 vCPUs (AMD EPYC).", "RPBE single point on a slab, with a search for lower electronic states, 2 runs (87 to 100 atoms): 48 to 75 s each on 16 vCPUs (AMD EPYC).", "rev-vdW-DF2 force constants of an adsorbate by finite differences in the DFT code, 3 runs (100 atoms): 713 to 1,207 s each on 16 vCPUs (AMD EPYC, Intel Xeon)."]}